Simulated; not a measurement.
{"formula": "BaAgSeI", "space_group": "R-3m", "property": "effective masses", "method": {"name": "r²SCAN+rVV10 without spin–orbit coupling or phonons, as the bare bands' conductivity masses, averaged over each edge's carriers at 300 K", "program": "The DFT code and BoltzTraP2 26.3.1", "known_error": "In our tests against HSE06 with spin–orbit coupling, r²SCAN's mean masses were 8% off for the electrons of 12 semiconductors and 13% off for the holes of nine, which were mostly too light."}, "notes": ["A carrier's mass is the harmonic mean over directions.", "The distance to the next band is the least at one k-point, among the states within 0.1 eV of the edge.", "Spin–orbit coupling on its heavy atoms can change the masses markedly.", "The remaining notes are on the crystal's structure and ground state.", "r²SCAN+rVV10 puts Cu's and Ag's filled d levels too high, so such a compound's gap is typically 0.6 to 1.1 eV too narrow, and can close."], "values": {"electron_mass_mₑ": 0.38, "electron_masses_by_direction_mₑ": {"in the ab plane": 0.32, "along c": 0.57}, "electron_density_of_states_mass_mₑ": 0.36, "effective_density_of_conduction_states_at_300_K_per_cm3": 5.4e+18, "conduction_bottom_at": "Γ", "distance_to_the_next_conduction_band_eV": 0.41, "hole_mass_mₑ": 1.8, "hole_masses_by_direction_mₑ": {"in the ab plane": 1.7, "along c": 2.3}, "hole_density_of_states_mass_mₑ": 2.1, "effective_density_of_valence_states_at_300_K_per_cm3": 7.4e+19, "valence_top_at": "Γ", "distance_to_the_next_valence_band_eV": 0.0}, "structure": {"cell": {"a": 4.643, "c": 44.201}, "sites": [["Ag", "6c", 0, 0, 0.1882], ["Ba", "6c", 0, 0, 0.418], ["Se", "6c", 0, 0, 0.1266], ["I", "6c", 0, 0, 0.2954]], "relaxed_in": "r²SCAN+rVV10", "starting_structure": "a calculated one from the Alexandria database"}, "ground_state": {"method": "r²SCAN+rVV10", "program": "dft", "energy_above_hull_meV_per_atom": 81, "magnetic_order": "none"}, "run_times": {"this_property": ["r²SCAN+rVV10 single point with band energies, 2 runs (8 atoms, 49 k-points): 16 s (bands at 24 k-points) and 22 s (bands at 41 k-points) on 4 vCPUs (Intel Xeon).", "r²SCAN+rVV10 single point with band energies, 4 runs (8 atoms, 49 k-points): from 5 s (bands at 81 k-points) to 19 s (bands at 320 k-points) on 16 vCPUs, summing to 53 s.", "BoltzTraP2, band interpolation and Boltzmann transport (8 atoms, 7 bands, 261 irreducible k-points): 7 s on 4 vCPUs (AMD EPYC).", "Together these used 17 vCPU-minutes."]}}